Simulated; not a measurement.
{"material": "amorphous SiO₂/largely crystalline HfO₂ with an oxide layer of 75% Y and 25% Mg", "family": "dipole layers between amorphous silica and largely crystalline hafnia", "design": {"dopant": "Mg", "codopant": "Y", "share": 75}, "added_cations_1e14_per_cm2": {"Mg": 1.81, "Y": 5.44}, "method": "Learned potentials made this structure. NEP89 quenched the two films, and PET-MAD relaxed them, and then, with every mass set to 25 u, melted the middle of the stack at 5000 K, held it at 3200 K for 4.5 ps, cooled it to 1400 K in 9 ps and then to 100 K, and relaxed it. r²SCAN at 500 eV (PAW, Γ point, dipole correction) then relaxed it for up to 12 steps, towards 0.12 eV/Å. Atoms tagged 0 stayed where the potentials put them, and those tagged 2 moved as one body. The undoped stacks' and crystalline oxides' values were calculated beforehand in the DFT code, with the same PAW files. A threshold shift is the vacuum step of a blank, which is the same stack with a layer of HfO₂, less this stack's.", "check_against_measurements": "This method missed its check: for six elements, differences between mean shifts were 0.32 V off, where 0.25 was allowed and predicting no change gives 0.44. That supports a large change's direction, and not its size. The other quantities are unchecked. Measured with Y alone, in other stacks: −0.14 V for 0.1 nm of its oxide, and −0.22 V for 0.7 nm (Zheng et al., IEEE Transactions on Electron Devices, 2022).", "limits": "There is no silicon channel, gate metal or fixed charge, and the layer was put at the interface by hand. The potentials have no explicit long-range electrostatics. PET-MAD's energies favour large dipoles more than r²SCAN's do, so it probably exaggerates differences between layers. The slab's free faces can set its gap. The melt's height is fixed by an assumed volume for each oxide, which the added thickness mostly repeats.", "note": "This is one small glass. Its step scatters from glass to glass by 0.6 to 1.2 V, depending on the layer, so only the mean of many is a prediction. A state's shares are as the DFT code divides it among the atoms, and another division would give other shares.", "zero_of_the_shifts": "The blank only adds HfO₂ to HfO₂, which should shift nothing, yet its vacuum step lies 0.26 ± 0.05 V from that of the stack with no layer, for an unknown cause. So the zero of these shifts is unsure by about that much, and those from the blank were mostly more negative than the measured ones.", "threshold_shift_of_all_cells_V": {"mean": -0.417, "standard_error": 0.074, "cells": 127, "mean_from_the_stack_with_no_layer": -0.151}, "r2SCAN": {"vacuum_step_hafnia_less_silica_eV": -1.871, "slab_gap_eV": 3.179, "highest_filled_state_shares": {"O": 0.94, "Si": 0.04, "Hf": 0.0, "Y": 0.0, "Mg": 0.01}, "lowest_empty_state_shares": {"O": 0.42, "Si": 0.0, "Hf": 0.58, "Y": 0.0, "Mg": 0.0}, "threshold_shift_V": 0.253, "largest_force_left_eV_per_angstrom": 0.082, "dopants": {"Mg": {"effective_coordination_number": 4.15, "oxygen_bond_angstrom": 1.983, "share_of_its_oxygens_on_Si": 0.78, "share_of_its_oxygens_on_Hf": 0.44}, "Y": {"effective_coordination_number": 5.52, "oxygen_bond_angstrom": 2.286, "share_of_its_oxygens_on_Si": 0.64, "share_of_its_oxygens_on_Hf": 0.44}}, "Si_O_Si_bridges": 38, "oxygens_on_one_Si": 20, "O_O_bonds": 0}, "structure_from_the_learned_potentials": {"cell_angstrom": [10.5, 10.5, 29.0], "elements": "O O O O O O Si Si O Si Si O Si Si O O O Si O O O O O Si O Si O O O O O O Si O O Si Si Si O Si O O O O Si O O O Si O O Si Si Si O Si O O O Si O Si O O O Si O O O Si O O O Hf O Hf O O Hf O O O O O Hf Hf O O O O O O Hf O Hf O O O O Hf O O O O O O Hf Hf Hf Hf O O Hf O O O Hf Hf O O O Hf O O O Hf Hf Hf O Hf O O O Hf Hf O O Hf O O O O O Hf O Y O O Mg Y O O Y Y Y O O Mg O O O O Y", "tags": "0100101101011100000011111000011001011101100101010000111000100011111111112112211222121222121121121111222111121211222221222121222221211211121121111111111111111111111", "positions_angstrom": [[6.141, 8.973, 7.45], [8.26, 3.424, 10.966], [9.391, 1.949, 9.209], [10.166, 5.298, 6.403], [0.97, 7.804, 10.098], [6.963, 2.756, 8.562], [8.355, 3.197, 9.346], [8.214, 10.065, 16.398], [1.742, 6.793, 5.631], [4.374, 10.32, 10.537], [8.683, 5.002, 7.01], [8.714, 0.607, 11.289], [7.021, 3.929, 11.93], [4.37, 6.655, 16.329], [5.403, 3.307, 6.604], [3.148, 7.397, 7.808], [1.824, 9.548, 8.132], [3.17, 6.574, 6.404], [3.683, 3.306, 8.582], [4.172, 9.455, 9.199], [3.075, 10.249, 11.57], [4.583, 9.837, 14.984], [8.098, 9.579, 17.927], [3.539, 2.59, 9.999], [6.161, 7.288, 10.414], [0.199, 6.823, 6.154], [8.494, 9.266, 6.726], [4.538, 7.1, 5.675], [6.724, 8.22, 5.154], [2.109, 1.781, 10.207], [0.579, 0.457, 11.932], [7.877, 6.436, 6.788], [0.592, 8.653, 8.72], [3.691, 3.603, 11.164], [10.077, 9.801, 9.203], [9.023, 0.434, 9.706], [0.866, 7.302, 11.657], [3.644, 6.081, 12.165], [7.638, 0.006, 8.964], [5.846, 8.123, 11.78], [5.777, 6.841, 15.463], [3.407, 5.007, 6.655], [8.854, 4.558, 8.583], [9.955, 6.576, 12.016], [5.357, 8.448, 6.092], [4.434, 7.567, 12.568], [4.016, 9.436, 6.434], [3.055, 7.237, 15.564], [8.147, 7.855, 5.944], [7.968, 3.675, 6.324], [6.979, 1.038, 6.616], [7.304, 10.127, 7.437], [9.67, 0.95, 12.612], [5.426, 5.875, 10.008], [4.554, 2.437, 14.878], [4.506, 4.257, 7.571], [0.11, 7.644, 7.556], [5.345, 5.358, 8.484], [4.164, 5.035, 13.271], [3.329, 9.028, 7.883], [9.567, 7.525, 5.176], [6.842, 2.643, 6.952], [6.12, 2.894, 12.745], [9.182, 10.406, 13.717], [0.935, 8.458, 12.807], [0.742, 10.073, 16.355], [3.94, 6.075, 10.572], [7.167, 7.716, 19.977], [6.218, 4.783, 10.844], [2.022, 1.036, 11.649], [2.031, 6.264, 12.177], [4.65, 1.358, 10.152], [10.294, 3.532, 23.844], [1.27, 6.641, 19.666], [7.019, 0.611, 16.033], [10.292, 10.222, 22.319], [5.043, 9.104, 22.031], [6.897, 5.071, 20.267], [5.344, 6.681, 19.644], [5.042, 6.382, 21.832], [5.043, 3.852, 22.022], [6.791, 3.533, 23.841], [9.928, 7.645, 19.844], [8.542, 9.107, 22.026], [5.138, 1.193, 19.523], [6.793, 4.971, 22.312], [10.295, 6.338, 23.784], [10.29, 1.089, 23.796], [4.603, 10.47, 17.938], [1.542, 9.102, 22.027], [10.13, 4.998, 20.259], [4.657, 4.862, 19.182], [1.542, 7.63, 23.416], [3.201, 10.235, 20.13], [1.432, 1.016, 19.624], [8.544, 3.857, 22.03], [8.473, 4.152, 18.5], [1.585, 7.798, 18.098], [9.365, 6.49, 17.537], [7.831, 6.44, 16.269], [5.05, 1.131, 21.835], [8.543, 6.384, 21.829], [3.29, 8.778, 23.846], [6.714, 10.366, 20.221], [3.324, 7.428, 19.957], [1.765, 5.188, 18.377], [3.175, 3.753, 18.009], [1.543, 2.383, 23.42], [8.545, 6.167, 19.465], [5.042, 7.631, 23.418], [0.815, 4.608, 14.891], [6.762, 6.2, 18.083], [10.295, 4.969, 22.312], [3.293, 6.336, 23.788], [1.547, 6.379, 21.83], [10.291, 8.779, 23.843], [3.293, 10.216, 22.318], [5.062, 0.953, 16.087], [6.792, 6.339, 23.787], [6.793, 8.78, 23.844], [8.544, 1.137, 21.835], [3.175, 8.933, 18.522], [1.545, 3.85, 22.026], [4.547, 7.542, 17.742], [3.294, 3.53, 23.843], [3.294, 4.968, 22.313], [8.542, 7.634, 23.414], [5.044, 2.385, 23.417], [3.295, 1.088, 23.787], [8.478, 9.28, 19.775], [1.539, 1.13, 21.838], [6.86, 2.437, 19.566], [4.271, 5.036, 16.56], [6.793, 10.222, 22.32], [6.435, 4.089, 18.23], [10.282, 10.283, 20.233], [5.12, 2.525, 17.715], [8.543, 2.384, 23.421], [7.898, 8.658, 15.554], [1.529, 10.343, 17.843], [6.797, 1.09, 23.795], [0.663, 8.576, 15.683], [10.492, 2.298, 19.416], [8.815, 3.024, 20.021], [7.178, 4.498, 16.242], [9.787, 4.765, 13.324], [2.218, 2.662, 16.789], [9.277, 6.4, 14.851], [6.085, 8.628, 14.603], [0.8, 6.378, 16.284], [3.16, 2.265, 19.508], [9.736, 0.2, 16.392], [9.225, 8.284, 13.564], [5.748, 4.313, 14.62], [2.597, 9.01, 14.187], [7.597, 4.826, 13.171], [9.984, 2.435, 13.258], [4.183, 2.866, 12.814], [5.578, 9.667, 11.381], [1.693, 0.295, 15.245], [6.99, 8.138, 12.918], [2.499, 1.894, 12.94], [1.484, 2.52, 14.79]]}, "structure_after_r2SCAN": {"cell_angstrom": [10.5, 10.5, 29.0], "elements": "O O O O O O Si Si O Si Si O Si Si O O O Si O O O O O Si O Si O O O O O O Si O O Si Si Si O Si O O O O Si O O O Si O O Si Si Si O Si O O O Si O Si O O O Si O O O Si O O O Hf O Hf O O Hf O O O O O Hf Hf O O O O O O Hf O Hf O O O O Hf O O O O O O Hf Hf Hf Hf O O Hf O O O Hf Hf O O O Hf O O O Hf Hf Hf O Hf O O O Hf Hf O O Hf O O O O O Hf O Y O O Mg Y O O Y Y Y O O Mg O O O O Y", "tags": "0100101101011100000011111000011001011101100101010000111000100011111111112112211222121222121121121111222111121211222221222121222221211211121121111111111111111111111", "positions_angstrom": [[6.141, 8.973, 7.45], [8.258, 3.435, 10.947], [9.391, 1.949, 9.209], [10.166, 5.298, 6.403], [0.996, 7.769, 10.051], [6.963, 2.756, 8.562], [8.356, 3.195, 9.331], [8.251, 9.962, 16.246], [1.742, 6.793, 5.631], [4.347, 10.326, 10.536], [8.683, 5.002, 7.01], [8.631, 0.58, 11.259], [6.979, 3.89, 11.876], [4.37, 6.511, 16.183], [5.403, 3.307, 6.604], [3.148, 7.397, 7.808], [1.824, 9.548, 8.132], [3.17, 6.574, 6.404], [3.683, 3.306, 8.582], [4.172, 9.455, 9.199], [3.029, 10.223, 11.553], [4.6, 9.698, 14.867], [8.161, 9.498, 17.783], [3.479, 2.596, 9.994], [6.14, 7.313, 10.347], [0.199, 6.823, 6.154], [8.494, 9.266, 6.726], [4.538, 7.1, 5.675], [6.724, 8.22, 5.154], [2.068, 1.743, 10.166], [0.5, 0.434, 11.851], [7.877, 6.436, 6.788], [0.592, 8.653, 8.72], [3.552, 3.615, 11.164], [10.077, 9.801, 9.203], [9.018, 0.43, 9.694], [0.867, 7.264, 11.596], [3.657, 6.053, 12.141], [7.638, 0.006, 8.964], [5.845, 8.127, 11.725], [5.788, 6.703, 15.341], [3.407, 5.007, 6.655], [8.854, 4.558, 8.583], [9.973, 6.5, 11.921], [5.357, 8.448, 6.092], [4.448, 7.554, 12.528], [4.016, 9.436, 6.434], [3.062, 7.113, 15.431], [8.147, 7.855, 5.944], [7.968, 3.675, 6.324], [6.979, 1.038, 6.616], [7.304, 10.127, 7.437], [9.588, 0.866, 12.572], [5.415, 5.89, 9.987], [4.574, 2.298, 14.77], [4.506, 4.257, 7.571], [0.11, 7.644, 7.556], [5.345, 5.358, 8.484], [4.183, 5.017, 13.241], [3.329, 9.028, 7.883], [9.567, 7.525, 5.176], [6.842, 2.643, 6.952], [6.051, 2.832, 12.616], [9.137, 10.3, 13.664], [0.881, 8.459, 12.695], [0.76, 9.903, 16.199], [3.926, 6.071, 10.546], [7.171, 7.56, 19.805], [6.201, 4.802, 10.826], [1.954, 0.999, 11.608], [2.056, 6.297, 12.195], [4.601, 1.375, 10.186], [10.293, 3.372, 23.675], [1.27, 6.485, 19.495], [7.044, 0.5, 15.9], [10.291, 10.062, 22.15], [5.042, 8.944, 21.863], [6.894, 4.911, 20.108], [5.343, 6.521, 19.481], [5.041, 6.222, 21.663], [5.042, 3.693, 21.853], [6.79, 3.373, 23.673], [9.926, 7.485, 19.682], [8.541, 8.948, 21.857], [5.136, 1.031, 19.369], [6.791, 4.811, 22.144], [10.294, 6.178, 23.615], [10.289, 0.929, 23.627], [4.607, 10.317, 17.787], [1.541, 8.943, 21.858], [10.124, 4.826, 20.098], [4.655, 4.708, 19.031], [1.541, 7.47, 23.247], [3.201, 10.077, 19.971], [1.436, 0.863, 19.446], [8.542, 3.698, 21.861], [8.469, 3.987, 18.347], [1.584, 7.64, 17.94], [9.371, 6.314, 17.392], [7.84, 6.285, 16.124], [5.049, 0.972, 21.666], [8.542, 6.225, 21.661], [3.288, 8.618, 23.677], [6.712, 10.208, 20.061], [3.317, 7.285, 19.805], [1.78, 5.028, 18.232], [3.172, 3.59, 17.843], [1.542, 2.224, 23.252], [8.544, 6.008, 19.304], [5.041, 7.472, 23.25], [0.776, 4.467, 14.747], [6.767, 6.038, 17.93], [10.294, 4.809, 22.144], [3.292, 6.176, 23.619], [1.546, 6.22, 21.661], [10.29, 8.62, 23.674], [3.291, 10.057, 22.149], [5.079, 0.808, 15.946], [6.791, 6.179, 23.618], [6.792, 8.621, 23.676], [8.543, 0.977, 21.666], [3.18, 8.773, 18.363], [1.543, 3.69, 21.857], [4.554, 7.385, 17.596], [3.293, 3.37, 23.674], [3.292, 4.808, 22.144], [8.541, 7.475, 23.246], [5.043, 2.225, 23.248], [3.294, 0.928, 23.618], [8.488, 9.122, 19.62], [1.538, 0.97, 21.669], [6.853, 2.275, 19.406], [4.266, 4.893, 16.416], [6.792, 10.063, 22.151], [6.44, 3.928, 18.075], [10.295, 10.122, 20.071], [5.104, 2.375, 17.564], [8.542, 2.224, 23.252], [7.915, 8.531, 15.456], [1.545, 10.168, 17.681], [6.796, 0.93, 23.626], [0.622, 8.418, 15.534], [10.479, 2.124, 19.243], [8.812, 2.857, 19.854], [7.197, 4.346, 16.118], [9.761, 4.66, 13.182], [2.133, 2.495, 16.694], [9.285, 6.272, 14.722], [6.104, 8.503, 14.518], [0.79, 6.231, 16.122], [3.158, 2.118, 19.356], [9.78, 0.099, 16.237], [9.238, 8.178, 13.485], [5.743, 4.176, 14.534], [2.644, 8.868, 14.01], [7.56, 4.746, 13.14], [9.872, 2.341, 13.235], [4.101, 2.809, 12.775], [5.552, 9.679, 11.385], [1.737, 0.11, 15.103], [7.016, 8.083, 12.824], [2.394, 1.864, 12.903], [1.282, 2.348, 14.739]]}, "run_times": ["melt and quench of 2 cells with the learned potential PET-MAD, 64 runs (163 atoms): 2,088 to 6,359 s each on 4 vCPUs (AMD EPYC, Intel Xeon).", "r²SCAN relaxation, 127 runs (163 atoms): 118 to 863 s each on 16 vCPUs (AMD EPYC, Intel Xeon).", "HSE06 single point, 4 runs (163 atoms): 732 to 803 s each on 16 vCPUs (AMD EPYC, Intel Xeon)."]}